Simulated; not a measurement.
{"formula": "LaAu2Ga2", "space_group": "I4/mmm", "property": "plasma frequency and Fermi velocity", "method": {"name": "r²SCAN", "program": "The DFT code and BoltzTraP2 26.3.1", "known_error": "In our tests on 28 metals, its plasma frequencies missed the measured ones by 13% in the median and were mostly too high, most of all in the magnets Fe and FeSn, at 1.7 and 2.6 times the measured."}, "notes": ["BoltzTraP2 interpolated the bands from 180 irreducible k-points. The sums over the Fermi surface are at 300 K, without spin–orbit coupling. The plasma frequency is Drude's, unscreened. All electrons are taken to have one mean free path λ, which isn't calculated. Correlations that make electrons heavier are left out."], "caution": "The crystal's structure or ground state is in some doubt; see the notes after the results.", "structure": {"cell": {"a": 4.415, "c": 10.823}, "sites": [["La", "2a", 0, 0, 0], ["Au", "4e", 0, 0, 0.3738], ["Ga", "4d", 0, 0.5, 0.25]], "relaxed_in": "r²SCAN", "starting_structure": "a calculated one from the Alexandria database"}, "values": {"plasma_frequency_eV": 5.26, "rms_fermi_velocity_1e5_m_per_s": 7.27, "resistivity_times_mean_free_path_1e-16_ohm_m2": 13.8, "lowest_plasma_frequency_eV": 3.9, "highest_plasma_frequency_eV": 5.82, "resistivity_times_mean_free_path_along_best_axis_1e-16_ohm_m2": 11.3, "resistivity_times_mean_free_path_along_worst_axis_1e-16_ohm_m2": 25.0}, "ground_state": {"method": "r²SCAN", "program": "dft", "energy_above_hull_meV_per_atom": 32, "magnetic_order": "none"}, "notes_on_the_results": {"notes": ["The plasma frequency is 5.82 eV in the ab plane and 3.90 along c, with a root mean square of 5.26. On their own k-mesh, these sums have 0.42 states per eV and atom at the Fermi level.", "The resistivity times λ is 11.3 × 10⁻¹⁶ Ω m² in the ab plane and 25.0 along c, with a harmonic mean of 13.8.", "The remaining notes are on the crystal's structure and ground state.", "The crystal lies 32 meV per atom above another structure of this formula, one from Alexandria in space group P4/nmm."]}, "run_times": {"this_property": ["r²SCAN single point with band energies, 3 runs (5 atoms, 512 k-points): from 12 s (bands at 89 k-points) to 29 s (bands at 320 k-points) on 4 vCPUs (Intel Xeon), summing to 70 s.", "BoltzTraP2, band interpolation and Boltzmann transport, 2 runs (5 atoms, 3 bands): 8 s (89 irreducible k-points) and 9 s (180 irreducible k-points) on 4 vCPUs (AMD EPYC).", "Together these used 5.8 vCPU-minutes."]}}